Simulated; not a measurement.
{"formula": "K3PaV2Se6", "space_group": "C2/m", "property": "effective masses", "method": {"name": "r²SCAN+rVV10 without spin–orbit coupling or phonons, as the bare bands' conductivity masses, averaged over each edge's carriers at 300 K", "program": "The DFT code and BoltzTraP2 26.3.1"}, "notes": ["A carrier's mass is the harmonic mean over directions.", "The distance to the next band is the least at one k-point, among the states within 0.1 eV of the edge.", "The moments are held in their order, which a real crystal may have lost at 300 K. Another order, even of nearly the same energy, can halve or double a heavy mass.", "Values are capped at 50 mₑ. A heavier mass is only rough, and the interpolation's noise can make it far too light.", "In reality an actinide's 5f bands are much changed by spin–orbit coupling and by correlation, which are left out, so the figures for any edge that is made of them are only a rough guide.", "The remaining notes are on the crystal's structure and ground state.", "Few compounds of Pa have been made, so a missing competing phase is likelier than usual.", "Without a U, the gap in r²SCAN+rVV10 of a compound with moments on an open d shell can be several times too narrow.", "With spin–orbit coupling a gap in r²SCAN+rVV10 is usually too narrow, so it needn't be nearer the real one than the gap without.", "r²SCAN+rVV10 can choose the wrong magnetic order, or give one to a crystal that really has none."], "caution": "Some of these results are doubtful; see the notes after them.", "structure": {"cell": {"a": 6.786, "b": 11.821, "c": 7.936, "beta": 106.78}, "sites": [["K", "2a", 0, 0, 0], ["K", "4g", 0, 0.336, 0], ["Pa", "2d", 0, 0.5, 0.5], ["V", "4h", 0, 0.1686, 0.5], ["Se", "4i", 0.2184, 0, 0.6954], ["Se", "8j", 0.2393, 0.3276, 0.699]], "relaxed_in": "r²SCAN+rVV10", "starting_structure": "a calculated one from the Alexandria database"}, "values": {"electron_mass_mₑ": "over 50", "electron_masses_by_direction_mₑ": {"along a": "over 50", "along b": "over 50", "normal to the ab plane": "over 50"}, "electron_density_of_states_mass_mₑ": 21, "effective_density_of_conduction_states_at_300_K_per_cm3": 2.3e+21, "distance_to_the_next_conduction_band_of_its_spin_eV": 0.04, "hole_mass_mₑ": 29, "hole_masses_by_direction_mₑ": {"at 6° from [101]": 21, "at 15° from [10−1]": 34, "along b": 37}, "hole_density_of_states_mass_mₑ": 18, "effective_density_of_valence_states_at_300_K_per_cm3": 1.9e+21, "distance_to_the_next_valence_band_of_its_spin_eV": 0.0}, "ground_state": {"method": "r²SCAN+rVV10", "program": "dft", "energy_above_hull_meV_per_atom": 0, "magnetic_order": "antiferromagnetic"}, "notes_on_the_results": {"notes": ["Electrons: 140 mₑ along a, 1300 along b and 1500 normal to the ab plane, with a harmonic mean of 350. Their density-of-states mass, with all bands and valleys, is 20.6 mₑ. At the edge's own wavevector, the next band of its spin lies 0.09 eV higher. Among the states within 0.1 eV of the edge, that vertical distance falls to about 0.04 eV.", "The gap of these bands, 0.93 eV, is well under HSE06's, 2.25, but HSE06 can overstate the gaps of such compounds, so either may be the nearer.", "The magnetic cell is twice as large as the crystal's primitive cell. That folds the bands, so the next band can be the same one, brought from another wavevector.", "The interpolation failed our checks on a uniform k-mesh of 90 points, so these masses are from one of 252, with any finer points near the band edges.", "The remaining notes are on the crystal's structure and ground state.", "The ground state's band edges weren't searched for again with spin–orbit coupling, so its gap with that may be too wide."], "on_the_method": {"known_error": "We have no test on magnets or on bands as narrow as its electrons' and holes', whose masses depend strongly on the functional, and whose real carriers often hop as small polarons."}}, "run_times": {"this_property": ["r²SCAN+rVV10 single point with band energies, 12 runs (24 atoms, 80 k-points, spin-polarised): from 22 s (bands at 1 k-point) to 4.9 min (bands at 320 k-points) on 16 vCPUs, summing to 30 min.", "BoltzTraP2, band interpolation and Boltzmann transport, 2 runs (24 atoms, 32 bands): 10 s (145 irreducible k-points) and 17 s (773 irreducible k-points) on 4 vCPUs (Intel Xeon).", "Together these used 8.1 vCPU-hours."]}}